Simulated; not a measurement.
{"formula": "C14H9BrN2", "space_group": "P2_1", "property": "relaxed structure and formation energy", "method": {"name": "r²SCAN+rVV10", "program": "dft", "known_error": "On molecular and organic crystals with hydrogen in our tests, none with a Hubbard U, it put 14 formation energies 0.1 eV per atom below their measured enthalpies, and made volumes 5% too small, on average. Its competing phases and elements may have used any of our builds. Put on one zero, their energies agreed within 0.13 meV per atom in nine of ten, but about one magnetic run in fifty ended in another state."}, "notes": ["The hull is built from a list of measured and predicted phases of these elements, in the same method. Most of those were relaxed by a learned potential and then loosely by DFT, which in a few left the potential's cell as it was.", "The formation energy leaves out zero-point energy, which matters with so much hydrogen.", "The cohesive energy is relative to free atoms, and not to free molecules.", "An organic compound can lie far above the hull and still keep, since its bonds change only over high barriers.", "The groups are judged by their atoms' distances, and leave out bonds to metals.", "A label such as C1 counts that element's sites, in the structure's order.", "The formation energy is relative to graphite, H₂ molecules, N₂ molecules and solid Br₂.", "Our list of phases has no other structure of this formula, so none was compared.", "In a crystal of molecules, the gap in r²SCAN+rVV10 was typically 35 to 45% narrower than by G₀W₀ in our tests."], "values": {"formation_energy_eV_per_atom": 0.047, "energy_above_hull_meV_per_atom": 266, "cohesive_energy_eV_per_atom": 5.34, "band_gap_eV": 2.59, "gap_is_direct": false, "least_direct_gap_eV": 2.63, "density_g_per_cm3": 1.76, "volume_Å3_per_atom": 10.34, "magnetic_order": "none", "covalent_groups_of_non_metals_per_formula_unit": {"C14H9BrN2": 1}, "dimensions_of_bonding": 0, "is_polar": true, "nearest_neighbours_Å": {"C–H": 1.08, "C–N": 1.31, "C–C": 1.37, "C–Br": 1.9}, "neighbours": {"C1": "1 H at 1.09 Å, 1 N at 1.31 Å and 1 C at 1.43 Å (N–C–C 123°)", "C2, C4 and C5": "1 N at 1.32 to 1.36 Å and 2 C at 1.41 to 1.48 Å", "C3, C6, C8, C9, C11, C12, C13 and C14": "1 H at 1.08 to 1.09 Å and 2 C at 1.37 to 1.41 Å (C–C–C 119 to 121°)", "C7": "3 C (2 at 1.40 and 1 at 1.48 Å)", "C10": "2 C at 1.37 and 1.41 Å (122° apart) and 1 Br at 1.90 Å", "H1, H2, H3, H4, H5, H6, H7, H8 and H9": "1 C at 1.08 to 1.09 Å", "N1 and N2": "2 C at 1.31 to 1.36 Å (117 to 118° apart)", "Br": "1 C at 1.90 Å"}, "lowest_mixture_of_other_formulas": [{"formula": "C", "share_of_atoms": 0.519}, {"formula": "NH4Br", "space_group": "P-43m", "share_of_atoms": 0.231, "formation_energy_eV_per_atom": -0.6, "structure_is_from": "the Materials Project"}, {"formula": "NH3", "space_group": "P2_13", "share_of_atoms": 0.154, "formation_energy_eV_per_atom": -0.365, "structure_is_from": "the Materials Project"}, {"formula": "CH4", "space_group": "I-43m", "share_of_atoms": 0.096, "formation_energy_eV_per_atom": -0.258, "structure_is_from": "the Materials Project"}], "energy_above_that_mixture_meV_per_atom": 266}, "structure": {"cell": {"a": 9.373, "b": 4.894, "c": 12.175, "beta": 105.65}, "sites": [["C", "2a", 0.0299, 0, 0.3806], ["C", "2a", 0.0422, 0.2519, 0.8224], ["C", "2a", 0.0864, 0.1164, 0.9284], ["C", "2a", 0.1007, 0.0722, 0.2944], ["C", "2a", 0.1104, 0.1791, 0.7353], ["C", "2a", 0.1933, 0.9176, 0.9472], ["C", "2a", 0.216, 0.2855, 0.3137], ["C", "2a", 0.2192, 0.9723, 0.7549], ["C", "2a", 0.2569, 0.4379, 0.415], ["C", "2a", 0.2587, 0.8477, 0.8597], ["C", "2a", 0.2876, 0.3397, 0.2288], ["C", "2a", 0.3654, 0.6387, 0.4299], ["C", "2a", 0.395, 0.541, 0.244], ["C", "2a", 0.4346, 0.692, 0.3445], ["H", "2a", 0.0353, 0.1699, 0.9954], ["H", "2a", 0.0593, 0.1021, 0.463], ["H", "2a", 0.2045, 0.4022, 0.483], ["H", "2a", 0.2263, 0.8135, 0.0288], ["H", "2a", 0.2579, 0.2213, 0.1509], ["H", "2a", 0.27, 0.9199, 0.6877], ["H", "2a", 0.396, 0.7559, 0.5084], ["H", "2a", 0.4492, 0.5785, 0.1771], ["H", "2a", 0.4818, 0.3503, 0.6442], ["N", "2a", 0.0632, 0.9479, 0.1943], ["N", "2a", 0.0723, 0.3106, 0.6333], ["Br", "2a", 0.406, 0.5714, 0.8921]], "relaxed_in": "r²SCAN+rVV10", "before_relaxation": {"source": "a measured one from the Crystallography Open Database", "space_group": "P2_1", "cell": {"a": 9.651, "b": 4.912, "c": 12.435, "beta": 104.63}, "sites": [["C", "2a", 0.0272, 0, 0.3786], ["C", "2a", 0.0454, 0.2672, 0.8216], ["C", "2a", 0.0888, 0.1388, 0.9263], ["C", "2a", 0.0956, 0.0774, 0.2937], ["C", "2a", 0.1115, 0.1917, 0.7369], ["C", "2a", 0.1931, 0.943, 0.9452], ["C", "2a", 0.2093, 0.2871, 0.3135], ["C", "2a", 0.2192, 0.9878, 0.7572], ["C", "2a", 0.2513, 0.4284, 0.4139], ["C", "2a", 0.2576, 0.8699, 0.86], ["C", "2a", 0.2774, 0.349, 0.2303], ["C", "2a", 0.3589, 0.6239, 0.4303], ["C", "2a", 0.3836, 0.547, 0.2461], ["C", "2a", 0.4245, 0.6856, 0.3465], ["H", "2a", 0.037, 0.1984, 0.9882], ["H", "2a", 0.054, 0.0764, 0.4566], ["H", "2a", 0.202, 0.3884, 0.4801], ["H", "2a", 0.224, 0.8394, 0.022], ["H", "2a", 0.246, 0.2404, 0.154], ["H", "2a", 0.269, 0.9274, 0.6931], ["H", "2a", 0.392, 0.7444, 0.507], ["H", "2a", 0.433, 0.5744, 0.177], ["H", "2a", 0.49, 0.3354, 0.64], ["N", "2a", 0.0584, 0.9611, 0.1954], ["N", "2a", 0.0731, 0.3136, 0.6356], ["Br", "2a", 0.4015, 0.5994, 0.8922]]}}, "measured": ["Measured at an unlisted temperature: a = 9.651 Å, b = 4.912 Å, c = 12.435 Å and β = 104.63° (Le et al., Organic & Biomolecular Chemistry, 2024; COD 7159762). The relaxed volume is 5.7% smaller. In the measured cell, the relaxed fractional coordinates put every atom but H within 0.14 Å of its measured place, and every H within 0.19 Å. A measured place of H is often rough, above all where it was found with X-rays, which hardly see H and put it too near the atom that it is bonded to."], "notes_on_the_results": {"notes": ["DFT reaches this structure both by itself and after a learned potential has taken the relaxation's first steps. No distortion of lower symmetry was looked for, except any that an order of spins or orbitals brings, so the crystal may be unstable against one.", "Its volume ends 6% smaller than in the measured structure from which it began. The calculation leaves out thermal and zero-point expansion.", "The strongest bonds, judged by their lengths, form separate C₁₄H₉N₂Br groups, and the shortest contact between those is H–N at 2.28 Å. Between atoms other than H it is C–C at 3.34 Å.", "No moments survive from a start with parallel spins.", "The band gap is indirect, from a point near k = (0, 0.2, 0) to a point near k = (0, 0.43, 0.08). The least direct gap lies at a point near k = (0, 0.27, 0). Here k is in the reciprocal axes of the conventional cell."]}, "run_times": {"relaxation_and_ground_state": ["The learned potential PET-MAD, first guess at the structure, which DFT may not use (52 atoms): 32 s on 4 vCPUs (AMD EPYC).", "r²SCAN+rVV10 single point, 2 runs (52 atoms, 18 k-points, spin-polarised): 14 to 19 s each on 16 vCPUs (AMD EPYC).", "r²SCAN+rVV10 relaxation, 4 runs (52 atoms): from 15 s (12 k-points, 5 steps) to 38 s (18 k-points, 12 steps) on 16 vCPUs (AMD EPYC), summing to 99 s.", "r²SCAN+rVV10 single point with band energies, 2 runs (52 atoms, 18 k-points): 19 s (bands at 30 k-points) and 24 s (bands at 62 k-points) on 16 vCPUs (AMD EPYC).", "Together these used 49 vCPU-minutes."]}}